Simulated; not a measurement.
{"series": "A molecule breaks one of a surface atom's bonds (the etchant: HF; the proton's relay: HF; the surface: amorphous Si₂N₂O with 1.7 NH₂, 3.4 OH and 3.4 NH per nm²; the site: 1; the bond: to *NH (a back bond); the atom's bonds to the solid: 3)", "what_changes": "the atom's end groups", "about": "These values are gathered from the members' own records, and the series may have further members that aren't given here. A pair of members is compared in the methods that have both. The methods disagree on it if two put it in opposite orders, each by more than any stated margin, and it's otherwise too close to tell if one is within that margin. Signs are counted likewise. A percentage is null where the mean size is within the margin. Agreement between methods doesn't show that they're right.", "quantities": [{"quantity": "the adsorption energy, in eV", "methods_and_checks": ["Plane-wave PAW DFT on slabs in VASP 6.6.1, with no zero-point terms. A learned potential proposed the structures, r²SCAN+rVV10 converged them, and any other method is a single point on those. Where 17 saddles from the same search were set against experiments, mostly for small molecules on silicon and metals, r²SCAN+rVV10's energy from the gas was off by 0.38 eV on average (70% of their mean size), and too low in 16. Against seven measured activation energies of eliminations from silanes, halodisilanes and germanes in the gas, r²SCAN+rVV10 with zero-point terms was off by 0.18 eV on average (8%), and missed our mark on the changes between like reactions (0.28 eV off, or about 100% of their mean size). On those molecules ωB97M-V (7%) and CCSD(T) (5%) met our marks. The highest step of one atom's removal didn't predict the measured activation energies of eight whole etches of Si and SiO₂, and missed our mark. Three of those, all by halogens or their atoms, had a stage for which no path to a stable product was found, and the other five were off by 0.8 eV on average (about 80%). These checks, and any counts of repeated searches, are from calculations in our DFT code, another code. The quickest 26 of 28 steps that were searched afresh in both codes had the same sort of outcome, though in one a search found only a part of the path. Their r²SCAN+rVV10 barriers and other energies differed by a mean 0.018 eV (under 2%), and by at most 0.05 eV but for two reaction energies (0.13 and 0.28 eV), whose searches probably found different products. The other 2 weren't compared. RPBE has no dispersion term, so can put a state that dispersion binds, as it does a large adsorbed molecule, far too high. The methods' agreement is therefore also counted without it."], "members": [{"member": "(OH)", "note": "Its own record lists a doubt.", "r²SCAN+rVV10": -1.78, "HSE06-D3(BJ)": -1.6, "rev-vdW-DF2": -1.68, "RPBE": -0.98}, {"member": "F", "note": "Its own record lists a doubt. Its path starts with one bond already parted, for which no saddle was located. In its adsorbed complex a proton is shared or has passed to a base.", "r²SCAN+rVV10": -1.73, "HSE06-D3(BJ)": -1.59, "rev-vdW-DF2": -1.64, "RPBE": -0.97}], "agreement": {"margin": 0.03, "all methods but RPBE": {"on_each_member's_sign": {"agree": 2, "disagree": 0}, "on_each_pair's_order": {"agree": 0, "disagree": 0, "too_close_to_tell": 1}}, "all methods": {"on_each_member's_sign": {"agree": 2, "disagree": 0}, "on_each_pair's_order": {"agree": 0, "disagree": 0, "too_close_to_tell": 1}}, "HSE06-D3(BJ) against r²SCAN+rVV10": {"on_each_member's_sign": {"agree": 2, "disagree": 0}, "on_each_pair's_order": {"agree": 0, "disagree": 0, "too_close_to_tell": 1}, "mean_difference": 0.16, "mean_absolute_difference_as_percent_of_the_mean_size": 9.1, "mean_absolute_difference_in_changes_between_members_as_percent_of_their_mean_size": 80.0}, "rev-vdW-DF2 against r²SCAN+rVV10": {"on_each_member's_sign": {"agree": 2, "disagree": 0}, "on_each_pair's_order": {"agree": 1, "disagree": 0}, "mean_difference": 0.095, "mean_absolute_difference_as_percent_of_the_mean_size": 5.4, "mean_absolute_difference_in_changes_between_members_as_percent_of_their_mean_size": 20.0}, "RPBE against r²SCAN+rVV10": {"on_each_member's_sign": {"agree": 2, "disagree": 0}, "on_each_pair's_order": {"agree": 0, "disagree": 0, "too_close_to_tell": 1}, "mean_difference": 0.78, "mean_absolute_difference_as_percent_of_the_mean_size": 44.4, "mean_absolute_difference_in_changes_between_members_as_percent_of_their_mean_size": 80.0}}}, {"quantity": "the reaction energy, in eV", "methods_and_checks": ["Plane-wave PAW DFT on slabs in VASP 6.6.1, with no zero-point terms. A learned potential proposed the structures, r²SCAN+rVV10 converged them, and any other method is a single point on those. Where 17 saddles from the same search were set against experiments, mostly for small molecules on silicon and metals, r²SCAN+rVV10's energy from the gas was off by 0.38 eV on average (70% of their mean size), and too low in 16. Against seven measured activation energies of eliminations from silanes, halodisilanes and germanes in the gas, r²SCAN+rVV10 with zero-point terms was off by 0.18 eV on average (8%), and missed our mark on the changes between like reactions (0.28 eV off, or about 100% of their mean size). On those molecules ωB97M-V (7%) and CCSD(T) (5%) met our marks. The highest step of one atom's removal didn't predict the measured activation energies of eight whole etches of Si and SiO₂, and missed our mark. Three of those, all by halogens or their atoms, had a stage for which no path to a stable product was found, and the other five were off by 0.8 eV on average (about 80%). These checks, and any counts of repeated searches, are from calculations in our DFT code, another code. The quickest 26 of 28 steps that were searched afresh in both codes had the same sort of outcome, though in one a search found only a part of the path. Their r²SCAN+rVV10 barriers and other energies differed by a mean 0.018 eV (under 2%), and by at most 0.05 eV but for two reaction energies (0.13 and 0.28 eV), whose searches probably found different products. The other 2 weren't compared. RPBE has no dispersion term, so can put a state that dispersion binds, as it does a large adsorbed molecule, far too high. The methods' agreement is therefore also counted without it."], "members": [{"member": "(OH)", "note": "Its own record lists a doubt.", "r²SCAN+rVV10": -1.28, "HSE06-D3(BJ)": -1.09, "rev-vdW-DF2": -1.06, "RPBE": -0.55}, {"member": "F", "note": "Its own record lists a doubt. In its adsorbed complex a proton is shared or has passed to a base.", "r²SCAN+rVV10": -1.37, "HSE06-D3(BJ)": -1.17, "rev-vdW-DF2": -1.15, "RPBE": -0.72}], "agreement": {"margin": 0.03, "all methods but RPBE": {"on_each_member's_sign": {"agree": 2, "disagree": 0}, "on_each_pair's_order": {"agree": 1, "disagree": 0}}, "all methods": {"on_each_member's_sign": {"agree": 2, "disagree": 0}, "on_each_pair's_order": {"agree": 1, "disagree": 0}}, "HSE06-D3(BJ) against r²SCAN+rVV10": {"on_each_member's_sign": {"agree": 2, "disagree": 0}, "on_each_pair's_order": {"agree": 1, "disagree": 0}, "mean_difference": 0.195, "mean_absolute_difference_as_percent_of_the_mean_size": 14.7, "mean_absolute_difference_in_changes_between_members_as_percent_of_their_mean_size": 11.1}, "rev-vdW-DF2 against r²SCAN+rVV10": {"on_each_member's_sign": {"agree": 2, "disagree": 0}, "on_each_pair's_order": {"agree": 1, "disagree": 0}, "mean_difference": 0.22, "mean_absolute_difference_as_percent_of_the_mean_size": 16.6, "mean_absolute_difference_in_changes_between_members_as_percent_of_their_mean_size": 0.0}, "RPBE against r²SCAN+rVV10": {"on_each_member's_sign": {"agree": 2, "disagree": 0}, "on_each_pair's_order": {"agree": 1, "disagree": 0}, "mean_difference": 0.69, "mean_absolute_difference_as_percent_of_the_mean_size": 52.1, "mean_absolute_difference_in_changes_between_members_as_percent_of_their_mean_size": 88.9}}}]}